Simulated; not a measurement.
{"formula": "KHC4O4Cl2", "space_group": "P1", "property": "Pockels effect", "method": {"name": "r²SCAN perturbation theory for χ⁽²⁾, the Raman tensors, the Born charges and the vibrations at Γ, in a clamped cell at 0 K and at low optical frequency", "program": "The DFT code, with our own scripts for combining those by Veithen, Gonze and Ghosez's formula", "known_error": "The error of these figures isn't known, since our tests against measurement counted no such run."}, "notes": ["The groups that contain hydrogen are held in one orientation here. In a real crystal such groups often turn or are disordered, which can average their share of the effect away.", "The remaining notes are on the crystal's structure and ground state.", "The gap in r²SCAN is typically 20 to 30% too narrow, by our tests."], "caution": "Some of these results are doubtful; see the notes after them.", "structure": {"cell": {"a": 5.086, "b": 7.863, "c": 8.936, "alpha": 81.29, "beta": 84.57, "gamma": 89.57}, "sites": [["K", "1a", 0, 0, 0], ["K", "1a", 0.3991, 0.3066, 0.7583], ["H", "1a", 0.2245, 0.6564, 0.8742], ["H", "1a", 0.6985, 0.1508, 0.3627], ["C", "1a", 0.5009, 0.387, 0.1943], ["C", "1a", 0.5196, 0.7957, 0.7498], ["C", "1a", 0.5527, 0.2074, 0.1601], ["C", "1a", 0.6453, 0.5259, 0.1319], ["C", "1a", 0.756, 0.7854, 0.6394], ["C", "1a", 0.8463, 0.1087, 0.6036], ["C", "1a", 0.8855, 0.5167, 0.0202], ["C", "1a", 0.8986, 0.9252, 0.5756], ["O", "1a", 0.4034, 0.6479, 0.7989], ["O", "1a", 0.4471, 0.9336, 0.7876], ["O", "1a", 0.4712, 0.1573, 0.05], ["O", "1a", 0.6738, 0.1043, 0.2592], ["O", "1a", 0.7247, 0.2031, 0.5053], ["O", "1a", 0.9336, 0.1563, 0.7153], ["O", "1a", 0.9537, 0.3736, 0.9892], ["O", "1a", 0.9973, 0.6607, 0.9678], ["Cl", "1a", 0.1684, 0.9119, 0.4482], ["Cl", "1a", 0.2301, 0.3946, 0.3223], ["Cl", "1a", 0.5629, 0.7249, 0.1795], ["Cl", "1a", 0.8376, 0.5851, 0.5934]], "relaxed_in": "r²SCAN", "starting_structure": "a measured one from the Crystallography Open Database"}, "values": {"largest_r_pm_per_V": null, "largest_n3r_pm_per_V": null, "largest_n3r_over_the_permittivity_along_the_field_pm_per_V": null}, "ground_state": {"method": "r²SCAN", "program": "dft", "energy_above_hull_meV_per_atom": 246, "magnetic_order": "none"}, "notes_on_the_results": {"notes": ["This run failed a check, so its figures are only in these notes, as calculated, and aren't given as values. Most of the result comes from the ions, and a proton lies in a short hydrogen bond. Harmonic vibrations describe such a bond poorly, since they leave out the proton's zero-point motion and tunnelling.", "The electrons' response keeps r²SCAN's own gap, which is about 3.6 eV on its k-mesh, though a mesh can miss the band edges. The cell is clamped, as above its acoustic resonances, so the part that a piezoelectric strain adds is left out.", "r in pm/V, with its electrons' and its ions' parts in brackets, and x along a, y along b and z normal to both: r₃₃ = −2.13 (−0.11, −2.01), r₂₃ = +0.87 (+0.08, +0.79), r₄₃ = +0.86 (+0.04, +0.82), r₆₃ = +0.59 (−0.02, +0.60), r₅₃ = −0.54 (−0.18, −0.36), r₆₁ = +0.48 (0.00, +0.49), and the other independent entries are smaller.", "The largest coefficient for any polarisation of the light and direction of the field is 2.61 pm/V, for light polarised at θ = 22° from z and φ = −50° from x, and a field at θ = 15° from z and φ = −30° from x. The clamped permittivity along that field is 6.57.", "Of that coefficient, taken as positive, the electrons give +0.20 pm/V and the ions +2.41. The ions' largest part comes from the vibration at 92 cm⁻¹ (+1.02 pm/V, with its kinetic energy 69% on Cl and 15% on O). An assumed error of 0.06 eV/Å² in the force constants could change the largest r by about 0.29 pm/V.", "The electrons' refractive index n at low frequency is 1.493 for light polarised at θ = 44° from z and φ = −1° from x; 1.647 at θ = 61° from z and φ = 124° from x; 1.741 at θ = 60° from z and φ = −127° from x (x lies along a, and z is normal to a and b). A field E changes the refractive index n by −n³rE/2.", "The product n³r reaches 10.1 pm/V, for light polarised at θ = 21° from z and φ = −76° from x, and a field at θ = 15° from z and φ = −35° from x. There n is 1.590 and r is 2.52 pm/V, of which the electrons give +0.16 pm/V and the ions +2.36. The ions' largest part comes from the vibration at 92 cm⁻¹ (+1.20 pm/V, with its kinetic energy 69% on Cl and 15% on O). An assumed error of 0.06 eV/Å² in the force constants could change the r in the largest n³r by about 0.34 pm/V.", "The ratio of n³r to the clamped permittivity along the field reaches 1.64 pm/V, for light polarised at θ = 24° from z and φ = −72° from x, and a field at θ = 31° from z and φ = 2° from x. There n is 1.586, the clamped permittivity is 5.77, and r is 2.38 pm/V, of which the electrons give +0.18 pm/V and the ions +2.20. The ions' largest part comes from the vibration at 92 cm⁻¹ (+0.81 pm/V, with its kinetic energy 69% on Cl and 15% on O). An assumed error of 0.06 eV/Å² in the force constants could change the r in the largest n³r over the permittivity by about 0.28 pm/V.", "A proton lies in a short hydrogen bond, which harmonic vibrations describe poorly, so the ions' part is rough."]}, "run_times": {"this_property": ["r²SCAN DFPT Raman tensors and χ⁽²⁾ with their ground state (24 atoms, 12 k-points, 36-point k-mesh for the density and further k-points of its own for the field's response): 89 s on 16 vCPUs (AMD EPYC).", "r²SCAN DFPT Γ-point phonons, permittivity and Born charges with their ground state (24 atoms, 30 k-points, further k-points of its own for the field's response): 85 s on 16 vCPUs (AMD EPYC).", "Together these used 46 vCPU-minutes."]}}